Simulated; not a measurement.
{"formula": "InGeTe3", "space_group": "P-31m", "property": "point defect", "of": {"defect": "Br on Te's site"}, "method": {"name": "HSE06 supercell at one k-point, with the atoms held where r²SCAN+rVV10 left them after a search in PBEsol, and corrected for its size", "program": "VASP 6.6.1, with our DFT code for the band gap and the permittivities, and pydefect 0.10.1 for the correction", "known_error": "Twenty donors' levels were 0.13 eV from measured ones on average, but the eight deeper than 0.1 eV were 0.3 off and the worst 1.2."}, "notes": ["Charges from +1 to −1 were calculated, in a supercell of 50 atoms whose images lie 10.2 Å apart. There, at one mean-value k-point, away from Γ, VASP relaxed twelve defect structures with PBEsol, and then, with r²SCAN+rVV10, the best at each charge that the defect held. A relaxation stops, often at its first step in the second functional, once it is predicted to gain under 4 meV more in the first or 8 meV in the second, and that gain is counted. One that runs out of steps may have up to 50 meV left. The size correction (after Kumagai and Oba) uses a static permittivity of 10 to 22 by axis.", "Only the nearest neighbours are listed, so longer bonds may be left out.", "The remaining notes are on the crystal's structure and ground state.", "Without spin–orbit coupling, a narrow gap in r²SCAN+rVV10 of a compound of Sb, Te, Hg or Tl can be too wide as well as too narrow.", "With spin–orbit coupling a gap in r²SCAN+rVV10 is usually too narrow, so it needn't be nearer the real one than the gap without."], "caution": "Some of these results are doubtful; see the notes after them.", "values": {"host_band_gap_eV": 1.05, "stable_charges": [1, -1], "further_charges_may_be_stable": true, "transition_levels": [{"charges": "+1/-1", "above_valence_band_eV": 0.98, "below_conduction_band_eV": 0.07}]}, "structure": {"cell": {"a": 7.145, "c": 7.215}, "sites": [["In", "2c", "1/3", "2/3", 0], ["Ge", "2e", 0, 0, 0.1667], ["Te", "6k", 0.3468, 0, 0.2639]], "relaxed_in": "r²SCAN+rVV10", "starting_structure": "a calculated one, made by putting other elements into a structure from the Materials Project or the Crystallography Open Database and relaxing it with the learned potential PET-OMat"}, "ground_state": {"method": "r²SCAN+rVV10", "program": "our DFT code", "energy_above_hull_meV_per_atom": 0, "magnetic_order": "none"}, "notes_on_the_results": {"notes": ["VASP then ran HSE06 on three of the defect's structures and on the perfect cell, with the atoms held. Those are the states that were stable in r²SCAN or might become so, and the hybrid hasn't tested any other charge. The valence-band top is the perfect cell's highest level, moved by r²SCAN's step from its k-point to the true top, and the gap of 1.1 eV is HSE06's by our DFT code. These values leave out spin–orbit coupling, which narrows the ground state's gap by 0.24 eV.", "As the Fermi level rises through the gap, the defect's charge goes from +1 to −1. (+1/−1) lies 0.98 eV above the valence-band top and 0.07 eV below the conduction-band bottom. It takes more than one electron at once, but there the charge 0 lies 0.06 eV higher by a hydrogen-like estimate, so near that a negative U isn't shown.", "Counting from the valence-band top, the study from r²SCAN+rVV10's energies, in the same gap, has (+1/−1) at 0.94 eV.", "At a charge of +1, it has 1 Ge at 2.42 Å, where Te had 1 Ge at 2.58 Å and 2 In at 3.01 Å (of which 2 In are now 3.39 Å away), and lies 0.3 Å off the site. At a charge of −1, it has 2 In at 2.84 to 2.89 Å and 1 Ge at 2.96 Å, where Te had 1 Ge at 2.58 Å and 2 In at 3.01 Å, and lies 0.6 Å off the site, and 2 Ge atoms have moved 0.8 to 0.9 Å off their sites.", "The level (+1/−1) lies so near the conduction-band bottom that the charge −1 may not be stable."]}, "run_times": {"this_property": ["Our DFT code, r²SCAN single point, 2 runs (10 atoms): 10 s (4×4×4 k-mesh) and 15 s (150 k-points) on 4 vCPUs (AMD EPYC).", "Our DFT code, r²SCAN single point with band energies (10 atoms, 81 k-points, bands at 65 k-points): 20 s on 16 vCPUs (Intel Xeon).", "Our DFT code, r²SCAN single point with band energies, 4 runs (10 atoms): from 11 s (4×4×4 k-mesh, bands at 4 k-points) to 24 s (81 k-points, bands at 54 k-points) on 4 vCPUs (AMD EPYC), summing to 68 s.", "Our DFT code, HSE06 single point with band energies (10 atoms, 4×4×4 k-mesh, bands at 5 k-points): 2.1 min on 16 vCPUs (AMD EPYC).", "Our DFT code, r²SCAN DFPT Γ-point phonons, permittivity and Born charges with their ground state (10 atoms, 81 k-points, further k-points of its own for the field's response): 75 s on 16 vCPUs (AMD EPYC).", "pydefect, finite-size charge corrections, 13 runs: 2 to 3 s each on 4 vCPUs, summing to 27 s.", "Its runs, timed or not, include those on the perfect crystal, and the semilocal search for the defect's structures."]}}